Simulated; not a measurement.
{"formula": "CsBaNpO4", "space_group": "I4mm", "property": "magnetic ground state among collinear orders", "method": {"name": "r²SCAN", "program": "dft", "known_error": "On compounds of Ce, Yb and the actinides in our tests, it told rightly whether a magnet has a net moment or is an antiferromagnet in 29 of 41, and gave moments to 30 of 43 that have no magnetic order."}, "notes": ["The moments are spins alone, and a site's is that within a sphere whose radius is about 0.4 of its atom's shortest bond.", "A label such as O1 counts that element's sites, in the structure's order.", "The values with spin–orbit coupling rest on a further run, with no atom moved and the spins started along c. All the others leave it out. A small change in an actinide's spin doesn't show that the coupling matters little.", "A partly filled 5f shell has several states in r²SCAN, and a calculation can end in one that is up to 0.1 eV per atom above the lowest, with another gap and another ranking of the magnetic orders.", "The moments on neptunium are the spins alone, without the orbital moment, which opposes the spin and is usually as large or larger. The real moments on neptunium, and their order, may be quite different, or they may vanish.", "r²SCAN puts the filled 5f levels of neptunium too high and the empty ones too low, so the real gap may be much wider than r²SCAN's, as it was by 1.5 to 2 eV in our tests of three dioxides.", "With spin–orbit coupling a gap in r²SCAN is usually too narrow, so it needn't be nearer the real one than the gap without."], "caution": "Some of these results are doubtful; see the notes after them.", "values": {"magnetic_order": "ferromagnetic", "kind_of_order_is_decided_in_this_method": false, "net_moment_μB_per_formula_unit": 2.0, "magnetisation_T": 0.17, "site_moments_μB": {"Np": 1.72, "O1": -0.08, "O2": -0.08}, "with_spin_orbit": {"sizes_of_spin_moments_μB": {"Np": 1.62}, "net_spin_moment_μB_per_formula_unit": 1.91}, "without_it_on_the_same_k_points": {"sizes_of_spin_moments_μB": {"Np": 1.72}, "net_spin_moment_μB_per_formula_unit": 2.0}, "list_of_orders_from_another_structure_or_filling": [{"order": "spins opposed in half of the Np–Np pairs at 4.44 Å and half at 7.58 Å", "energy_meV_per_magnetic_atom": -152}, {"order": "parallel spins", "energy_meV_per_magnetic_atom": 0}, {"order": "spins opposed in none of the Np–Np pairs at 4.44 Å and all at 7.58 Å", "energy_meV_per_magnetic_atom": 0.0}, {"order": "spins opposed in all of the Np–Np pairs at 4.44 Å and half at 7.58 Å", "energy_meV_per_magnetic_atom": 0.1}]}, "structure": {"cell": {"a": 4.474, "c": 13.718}, "sites": [["Cs", "2a", 0, 0, 0], ["Ba", "2a", 0, 0, 0.2902], ["Np", "2a", 0, 0, 0.6494], ["O", "2a", 0, 0, 0.504], ["O", "2a", 0, 0, 0.7948], ["O", "4b", 0, 0.5, 0.1657]], "relaxed_in": "r²SCAN", "starting_structure": "a calculated one from the Alexandria database"}, "ground_state": {"method": "r²SCAN", "program": "dft", "energy_above_hull_meV_per_atom": 22}, "notes_on_the_results": {"notes": ["By their coarse meshes of k-points, the list's energies can be several meV off.", "The magnetic order is undecided, since an order that lay near or below parallel spins in rougher runs has no final run on this structure. The values are for the lowest that has one. The pairs that O bridges at over 140° are Np–O–Np at 4.47 Å (169°).", "This is the lowest state found from five collinear starts. The list's distances and energies, per Np, are from rougher runs with fewer k-points, on the structure to which parallel spins first relaxed. With the two compared states relaxed and with the full k-points, the best other state lies 2.6 meV per Np higher. The list leaves out the state without moments, which lies at +578.", "Parallel spins gain 168 meV per Np by a distortion that changes the crystal's symmetry, to which an opposed order led. Much of that gain may come from another filling of the f orbitals, and not from the atoms' moves.", "A distortion to a lower symmetry strains the crystal by up to 0.2% and shifts atoms by up to 0.05 Å, which is averaged out in the structure that is given.", "Another order, which lay level with parallel spins in the rougher runs, has no final run on this state's structure. So their lead may be smaller.", "The list is from before parallel spins gained 168 meV per Np, so its differences hold much of that gain, and aren't couplings of the spins."]}}